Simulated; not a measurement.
{"formula": "RbK(NO3)2", "space_group": "C2/c", "property": "spin–orbit splittings at the band edges", "method": {"name": "r²SCAN with spin–orbit coupling", "program": "dft", "known_error": "In our tests on 11 semiconductors with no atom heavier than tellurium, r²SCAN's split-off energies were typically 5% under the measured ones (in Carrier and Wei, arXiv:cond-mat/0403409), while its gaps are usually too narrow, and its spin splittings have had only one test against measurement (Sakano et al., arXiv:1205.3005)."}, "notes": ["The bands, and so the gap, were made self-consistent with spin–orbit coupling, with no atom moved.", "The crystal has an inversion, which with time reversal keeps every level twofold, so no band's spins are split.", "Coordinates of k are in the reciprocal axes of the conventional cell.", "The remaining notes are on the crystal's structure and ground state.", "The gap in r²SCAN is typically 20 to 30% too narrow, by our tests."], "structure": {"cell": {"a": 9.031, "b": 10.976, "c": 7.353, "beta": 110}, "sites": [["Rb", "4e", 0, 0.141, 0.25], ["K", "4e", 0, 0.6033, 0.25], ["N", "8f", 0.2432, 0.3778, 0.2816], ["O", "8f", 0.1162, 0.3787, 0.1414], ["O", "8f", 0.182, 0.2196, 0.6671], ["O", "8f", 0.2062, 0.0255, 0.6271]], "relaxed_in": "r²SCAN", "starting_structure": "a calculated one from the Alexandria database"}, "values": {"r²SCAN_gap_without_the_coupling_eV": 3.67, "r²SCAN_gap_with_the_coupling_eV": 3.67, "valence_top_at": "zone-boundary point k = (0, 1, 0)", "conduction_bottom_at": "zone-boundary point k = (0, 1, 0)", "valence_spin_splitting_meV": 0, "valence_spin_splitting_coefficient_α_eV_Å": 0, "conduction_spin_splitting_meV": 0, "conduction_spin_splitting_coefficient_α_eV_Å": 0}, "ground_state": {"method": "r²SCAN", "program": "dft", "energy_above_hull_meV_per_atom": 8, "magnetic_order": "none"}, "notes_on_the_results": {"notes": ["Without the coupling, neither edge is a threefold level that lies clear of the other bands, so no split-off energy is given."]}, "run_times": {"this_property": ["r²SCAN+SOC single point with band energies (20 atoms, 36 k-points, with a search for the band edges over many further k-points): 9 s on 16 vCPUs (Intel Xeon)."]}}